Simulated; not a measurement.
{"series": "XPS shifts: perfect cells of amorphous In–Ga–Zn oxide (In:Ga:Zn = 2:1:3)", "what_changes": "the cell, or the atom", "about": "These values are gathered from the members' own records, and the series may have further members that aren't given here. A pair of members is compared in the methods that have both. The methods disagree on it if two put it in opposite orders, each by more than any stated margin, and it's otherwise too close to tell if one is within that margin. Signs are counted likewise. A percentage is null where the mean size is within the margin. Agreement between methods doesn't show that they're right.", "quantities": [{"quantity": "the binding energy of O 1s less In 3d's, less the same in crystalline In₂O₃, in eV", "methods_and_checks": ["Plane-wave PAW DFT in VASP 6.6.1, with the potentials In_d, Ga_d_GW, Zn, O and H, at 450 eV, in a periodic amorphous cell of about 72 metal atoms, made self-consistent at the one k-point (¼, ¼, ¼). Each run begins with a rough one in PBEsol, which in a charged cell gives a BRMIX warning, as it starts from neutral atoms. Every run is a single point at a structure that r²SCAN relaxed in our DFT code, in a cell that a learned potential had quenched. r²SCAN and LAK are meta-GGAs, and HSE06 is a screened hybrid. A shift is a core electron's binding energy, as XPS sees it, less its element's mean in the perfect cell. An initial-state shift has no hole, and is that of the depth of r²SCAN's 1s level, for the metals too. A shift with the hole comes from the cost in total energy of taking an electron from one atom's O 1s, In 3d, Ga 2p or Zn 2p shell and out of the cell, while the valence electrons relax, without spin, and the atoms and the other core electrons are held. That cost less the 1s level's depth is set against its mean over eight O, or two atoms of that metal, drawn at random from the perfect cell, and the difference is added to the initial-state shift. So a cell's drawn atoms of one element have the same mean shift in every method, and the methods' agreement on the metals is partly by construction. The crystals were relaxed in r²SCAN in VASP, and then run likewise. In, Ga and Zn count as bonded to O within 2.65, 2.35 and 2.5 Å, and to H within 2.45, 2.2 and 2.25, and H to O within 1.3. An initial-state shift can have the wrong sign beside a defect: in our first 450 or so defects, r²SCAN's hole added 0.4 to 1.0 eV at a hydroxyl, and took 0.3 to 1.0 eV from a metal with trapped electrons, 0.2 ± 0.1 from a hydride's metal and 0.1 ± 0.2 from an O beside a vacancy. Beside a charged defect that was alone, with no free carriers, the shifts would be roughly 0.2 eV higher for each positive charge and lower for each negative one, which can be 100% of them, and that isn't added. The few drawn atoms leave the zero of the shifts with a hole unsure by about 0.04 eV, or 8% of a shift of 0.5 eV. In five defects' cells, a cutoff of 600 eV or four k-points moved r²SCAN's shifts by at most 0.01 eV, or 2% of their mean size. Between gases, such shifts were within about 5% of those of PySCF with all electrons, though each metal had only two or three gases. No larger cell was tried, and no second code has repeated a film. Against hydroxyls' measured O 1s shifts in eight crystalline hydroxides and oxyhydroxides, r²SCAN's were 14% (0.16 eV) off on average, mostly too small, which passes our bar of 25%. LAK's and HSE06's were 12% off. In amorphous InGaZnO₄, ZnGa₂O₄ and ZnAl₂O₄, seven separations of O 1s from a metal's line, less the same in that metal's own oxide, were 92% (0.23 eV) off in r²SCAN, which misses that bar, though the sources themselves scatter by 0.1 to 0.3 eV. The shifts of metal–metal bonds in GaSe and InSe had the right sign and were 33% too small, but are too few for a test. No shift at a vacancy or a hydride was checked."], "members": [{"member": "cell 1", "r²SCAN": 0.04, "LAK": 0.01, "HSE06": 0.02}, {"member": "cell 2", "r²SCAN": 0.03, "LAK": -0.01, "HSE06": -0.03}, {"member": "cell 3", "r²SCAN": 0.12, "LAK": 0.1, "HSE06": 0.11}, {"member": "cell 4", "r²SCAN": -0.07, "LAK": -0.08, "HSE06": -0.1}, {"member": "cell 5", "r²SCAN": 0.13, "LAK": 0.12, "HSE06": 0.1}, {"member": "cell 6", "r²SCAN": 0.1, "LAK": 0.07, "HSE06": 0.05}, {"member": "cell 7", "r²SCAN": 0.03, "LAK": 0.03, "HSE06": 0.01}], "agreement": {"margin": 0.05, "all methods": {"on_each_member's_sign": {"agree": 3, "disagree": 0, "too_close_to_tell": 4}, "on_each_pair's_order": {"agree": 13, "disagree": 0, "too_close_to_tell": 8}}, "LAK against r²SCAN": {"on_each_member's_sign": {"agree": 4, "disagree": 0, "too_close_to_tell": 3}, "on_each_pair's_order": {"agree": 14, "disagree": 0, "too_close_to_tell": 7}, "mean_difference": -0.02, "mean_absolute_difference_as_percent_of_the_mean_size": 26.9, "mean_absolute_difference_in_changes_between_members_as_percent_of_their_mean_size": 21.2}, "HSE06 against r²SCAN": {"on_each_member's_sign": {"agree": 3, "disagree": 0, "too_close_to_tell": 4}, "on_each_pair's_order": {"agree": 13, "disagree": 0, "too_close_to_tell": 8}, "mean_difference": -0.0314, "mean_absolute_difference_as_percent_of_the_mean_size": 42.3, "mean_absolute_difference_in_changes_between_members_as_percent_of_their_mean_size": 25.9}}}, {"quantity": "the binding energy of O 1s less Ga 2p's, less the same in crystalline β-Ga₂O₃, in eV", "methods_and_checks": ["Plane-wave PAW DFT in VASP 6.6.1, with the potentials In_d, Ga_d_GW, Zn, O and H, at 450 eV, in a periodic amorphous cell of about 72 metal atoms, made self-consistent at the one k-point (¼, ¼, ¼). Each run begins with a rough one in PBEsol, which in a charged cell gives a BRMIX warning, as it starts from neutral atoms. Every run is a single point at a structure that r²SCAN relaxed in our DFT code, in a cell that a learned potential had quenched. r²SCAN and LAK are meta-GGAs, and HSE06 is a screened hybrid. A shift is a core electron's binding energy, as XPS sees it, less its element's mean in the perfect cell. An initial-state shift has no hole, and is that of the depth of r²SCAN's 1s level, for the metals too. A shift with the hole comes from the cost in total energy of taking an electron from one atom's O 1s, In 3d, Ga 2p or Zn 2p shell and out of the cell, while the valence electrons relax, without spin, and the atoms and the other core electrons are held. That cost less the 1s level's depth is set against its mean over eight O, or two atoms of that metal, drawn at random from the perfect cell, and the difference is added to the initial-state shift. So a cell's drawn atoms of one element have the same mean shift in every method, and the methods' agreement on the metals is partly by construction. The crystals were relaxed in r²SCAN in VASP, and then run likewise. In, Ga and Zn count as bonded to O within 2.65, 2.35 and 2.5 Å, and to H within 2.45, 2.2 and 2.25, and H to O within 1.3. An initial-state shift can have the wrong sign beside a defect: in our first 450 or so defects, r²SCAN's hole added 0.4 to 1.0 eV at a hydroxyl, and took 0.3 to 1.0 eV from a metal with trapped electrons, 0.2 ± 0.1 from a hydride's metal and 0.1 ± 0.2 from an O beside a vacancy. Beside a charged defect that was alone, with no free carriers, the shifts would be roughly 0.2 eV higher for each positive charge and lower for each negative one, which can be 100% of them, and that isn't added. The few drawn atoms leave the zero of the shifts with a hole unsure by about 0.04 eV, or 8% of a shift of 0.5 eV. In five defects' cells, a cutoff of 600 eV or four k-points moved r²SCAN's shifts by at most 0.01 eV, or 2% of their mean size. Between gases, such shifts were within about 5% of those of PySCF with all electrons, though each metal had only two or three gases. No larger cell was tried, and no second code has repeated a film. Against hydroxyls' measured O 1s shifts in eight crystalline hydroxides and oxyhydroxides, r²SCAN's were 14% (0.16 eV) off on average, mostly too small, which passes our bar of 25%. LAK's and HSE06's were 12% off. In amorphous InGaZnO₄, ZnGa₂O₄ and ZnAl₂O₄, seven separations of O 1s from a metal's line, less the same in that metal's own oxide, were 92% (0.23 eV) off in r²SCAN, which misses that bar, though the sources themselves scatter by 0.1 to 0.3 eV. The shifts of metal–metal bonds in GaSe and InSe had the right sign and were 33% too small, but are too few for a test. No shift at a vacancy or a hydride was checked."], "members": [{"member": "cell 1", "r²SCAN": -0.4, "LAK": -0.42, "HSE06": -0.41}, {"member": "cell 2", "r²SCAN": -0.34, "LAK": -0.36, "HSE06": -0.36}, {"member": "cell 3", "r²SCAN": -0.28, "LAK": -0.28, "HSE06": -0.27}, {"member": "cell 4", "r²SCAN": -0.56, "LAK": -0.55, "HSE06": -0.56}, {"member": "cell 5", "r²SCAN": -0.22, "LAK": -0.2, "HSE06": -0.24}, {"member": "cell 6", "r²SCAN": -0.5, "LAK": -0.52, "HSE06": -0.52}, {"member": "cell 7", "r²SCAN": -0.22, "LAK": -0.21, "HSE06": -0.24}], "agreement": {"margin": 0.05, "all methods": {"on_each_member's_sign": {"agree": 7, "disagree": 0}, "on_each_pair's_order": {"agree": 16, "disagree": 0, "too_close_to_tell": 5}}, "LAK against r²SCAN": {"on_each_member's_sign": {"agree": 7, "disagree": 0}, "on_each_pair's_order": {"agree": 19, "disagree": 0, "too_close_to_tell": 2}, "mean_difference": -0.00286, "mean_absolute_difference_as_percent_of_the_mean_size": 4.0, "mean_absolute_difference_in_changes_between_members_as_percent_of_their_mean_size": 12.4}, "HSE06 against r²SCAN": {"on_each_member's_sign": {"agree": 7, "disagree": 0}, "on_each_pair's_order": {"agree": 16, "disagree": 0, "too_close_to_tell": 5}, "mean_difference": -0.0114, "mean_absolute_difference_as_percent_of_the_mean_size": 4.0, "mean_absolute_difference_in_changes_between_members_as_percent_of_their_mean_size": 8.2}}}, {"quantity": "the binding energy of O 1s less Zn 2p's, less the same in crystalline ZnO, in eV", "methods_and_checks": ["Plane-wave PAW DFT in VASP 6.6.1, with the potentials In_d, Ga_d_GW, Zn, O and H, at 450 eV, in a periodic amorphous cell of about 72 metal atoms, made self-consistent at the one k-point (¼, ¼, ¼). Each run begins with a rough one in PBEsol, which in a charged cell gives a BRMIX warning, as it starts from neutral atoms. Every run is a single point at a structure that r²SCAN relaxed in our DFT code, in a cell that a learned potential had quenched. r²SCAN and LAK are meta-GGAs, and HSE06 is a screened hybrid. A shift is a core electron's binding energy, as XPS sees it, less its element's mean in the perfect cell. An initial-state shift has no hole, and is that of the depth of r²SCAN's 1s level, for the metals too. A shift with the hole comes from the cost in total energy of taking an electron from one atom's O 1s, In 3d, Ga 2p or Zn 2p shell and out of the cell, while the valence electrons relax, without spin, and the atoms and the other core electrons are held. That cost less the 1s level's depth is set against its mean over eight O, or two atoms of that metal, drawn at random from the perfect cell, and the difference is added to the initial-state shift. So a cell's drawn atoms of one element have the same mean shift in every method, and the methods' agreement on the metals is partly by construction. The crystals were relaxed in r²SCAN in VASP, and then run likewise. In, Ga and Zn count as bonded to O within 2.65, 2.35 and 2.5 Å, and to H within 2.45, 2.2 and 2.25, and H to O within 1.3. An initial-state shift can have the wrong sign beside a defect: in our first 450 or so defects, r²SCAN's hole added 0.4 to 1.0 eV at a hydroxyl, and took 0.3 to 1.0 eV from a metal with trapped electrons, 0.2 ± 0.1 from a hydride's metal and 0.1 ± 0.2 from an O beside a vacancy. Beside a charged defect that was alone, with no free carriers, the shifts would be roughly 0.2 eV higher for each positive charge and lower for each negative one, which can be 100% of them, and that isn't added. The few drawn atoms leave the zero of the shifts with a hole unsure by about 0.04 eV, or 8% of a shift of 0.5 eV. In five defects' cells, a cutoff of 600 eV or four k-points moved r²SCAN's shifts by at most 0.01 eV, or 2% of their mean size. Between gases, such shifts were within about 5% of those of PySCF with all electrons, though each metal had only two or three gases. No larger cell was tried, and no second code has repeated a film. Against hydroxyls' measured O 1s shifts in eight crystalline hydroxides and oxyhydroxides, r²SCAN's were 14% (0.16 eV) off on average, mostly too small, which passes our bar of 25%. LAK's and HSE06's were 12% off. In amorphous InGaZnO₄, ZnGa₂O₄ and ZnAl₂O₄, seven separations of O 1s from a metal's line, less the same in that metal's own oxide, were 92% (0.23 eV) off in r²SCAN, which misses that bar, though the sources themselves scatter by 0.1 to 0.3 eV. The shifts of metal–metal bonds in GaSe and InSe had the right sign and were 33% too small, but are too few for a test. No shift at a vacancy or a hydride was checked."], "members": [{"member": "cell 1", "r²SCAN": -0.41, "LAK": -0.4, "HSE06": -0.37}, {"member": "cell 2", "r²SCAN": -0.31, "LAK": -0.32, "HSE06": -0.3}, {"member": "cell 3", "r²SCAN": -0.35, "LAK": -0.38, "HSE06": -0.31}, {"member": "cell 4", "r²SCAN": -0.51, "LAK": -0.51, "HSE06": -0.45}, {"member": "cell 5", "r²SCAN": -0.36, "LAK": -0.36, "HSE06": -0.34}, {"member": "cell 6", "r²SCAN": -0.45, "LAK": -0.48, "HSE06": -0.41}, {"member": "cell 7", "r²SCAN": -0.33, "LAK": -0.3, "HSE06": -0.29}], "agreement": {"margin": 0.05, "all methods": {"on_each_member's_sign": {"agree": 7, "disagree": 0}, "on_each_pair's_order": {"agree": 11, "disagree": 0, "too_close_to_tell": 10}}, "LAK against r²SCAN": {"on_each_member's_sign": {"agree": 7, "disagree": 0}, "on_each_pair's_order": {"agree": 11, "disagree": 0, "too_close_to_tell": 10}, "mean_difference": -0.00429, "mean_absolute_difference_as_percent_of_the_mean_size": 4.0, "mean_absolute_difference_in_changes_between_members_as_percent_of_their_mean_size": 30.0}, "HSE06 against r²SCAN": {"on_each_member's_sign": {"agree": 7, "disagree": 0}, "on_each_pair's_order": {"agree": 12, "disagree": 0, "too_close_to_tell": 9}, "mean_difference": 0.0357, "mean_absolute_difference_as_percent_of_the_mean_size": 9.2, "mean_absolute_difference_in_changes_between_members_as_percent_of_their_mean_size": 21.1}}}, {"quantity": "the Ga 2p shift of an atom drawn at random, with the hole, in eV", "methods_and_checks": ["Plane-wave PAW DFT in VASP 6.6.1, with the potentials In_d, Ga_d_GW, Zn, O and H, at 450 eV, in a periodic amorphous cell of about 72 metal atoms, made self-consistent at the one k-point (¼, ¼, ¼). Each run begins with a rough one in PBEsol, which in a charged cell gives a BRMIX warning, as it starts from neutral atoms. Every run is a single point at a structure that r²SCAN relaxed in our DFT code, in a cell that a learned potential had quenched. r²SCAN and LAK are meta-GGAs, and HSE06 is a screened hybrid. A shift is a core electron's binding energy, as XPS sees it, less its element's mean in the perfect cell. An initial-state shift has no hole, and is that of the depth of r²SCAN's 1s level, for the metals too. A shift with the hole comes from the cost in total energy of taking an electron from one atom's O 1s, In 3d, Ga 2p or Zn 2p shell and out of the cell, while the valence electrons relax, without spin, and the atoms and the other core electrons are held. That cost less the 1s level's depth is set against its mean over eight O, or two atoms of that metal, drawn at random from the perfect cell, and the difference is added to the initial-state shift. So a cell's drawn atoms of one element have the same mean shift in every method, and the methods' agreement on the metals is partly by construction. The crystals were relaxed in r²SCAN in VASP, and then run likewise. In, Ga and Zn count as bonded to O within 2.65, 2.35 and 2.5 Å, and to H within 2.45, 2.2 and 2.25, and H to O within 1.3. An initial-state shift can have the wrong sign beside a defect: in our first 450 or so defects, r²SCAN's hole added 0.4 to 1.0 eV at a hydroxyl, and took 0.3 to 1.0 eV from a metal with trapped electrons, 0.2 ± 0.1 from a hydride's metal and 0.1 ± 0.2 from an O beside a vacancy. Beside a charged defect that was alone, with no free carriers, the shifts would be roughly 0.2 eV higher for each positive charge and lower for each negative one, which can be 100% of them, and that isn't added. The few drawn atoms leave the zero of the shifts with a hole unsure by about 0.04 eV, or 8% of a shift of 0.5 eV. In five defects' cells, a cutoff of 600 eV or four k-points moved r²SCAN's shifts by at most 0.01 eV, or 2% of their mean size. Between gases, such shifts were within about 5% of those of PySCF with all electrons, though each metal had only two or three gases. No larger cell was tried, and no second code has repeated a film. Against hydroxyls' measured O 1s shifts in eight crystalline hydroxides and oxyhydroxides, r²SCAN's were 14% (0.16 eV) off on average, mostly too small, which passes our bar of 25%. LAK's and HSE06's were 12% off. In amorphous InGaZnO₄, ZnGa₂O₄ and ZnAl₂O₄, seven separations of O 1s from a metal's line, less the same in that metal's own oxide, were 92% (0.23 eV) off in r²SCAN, which misses that bar, though the sources themselves scatter by 0.1 to 0.3 eV. The shifts of metal–metal bonds in GaSe and InSe had the right sign and were 33% too small, but are too few for a test. No shift at a vacancy or a hydride was checked."], "members": [{"member": "cell 1, Ga 24 (4 O)", "r²SCAN": 0.1, "LAK": 0.08, "HSE06": 0.09}, {"member": "cell 1, Ga 29 (5 O)", "r²SCAN": 0.03, "LAK": 0.04, "HSE06": 0.03}, {"member": "cell 2, Ga 25 (5 O)", "r²SCAN": -0.11, "LAK": -0.11, "HSE06": -0.11}, {"member": "cell 2, Ga 34 (4 O)", "r²SCAN": 0.18, "LAK": 0.17, "HSE06": 0.18}, {"member": "cell 3, Ga 24 (4 O)", "r²SCAN": 0.32, "LAK": 0.3, "HSE06": 0.33}, {"member": "cell 3, Ga 34 (5 O)", "r²SCAN": -0.22, "LAK": -0.2, "HSE06": -0.23}, {"member": "cell 4, Ga 30 (4 O)", "r²SCAN": -0.22, "LAK": -0.21, "HSE06": -0.23}, {"member": "cell 4, Ga 35 (4 O)", "r²SCAN": 0.0, "LAK": -0.01, "HSE06": 0.01}, {"member": "cell 5, Ga 31 (4 O)", "r²SCAN": -0.03, "LAK": -0.04, "HSE06": -0.03}, {"member": "cell 5, Ga 32 (4 O)", "r²SCAN": 0.2, "LAK": 0.21, "HSE06": 0.19}, {"member": "cell 6, Ga 25 (4 O)", "r²SCAN": 0.33, "LAK": 0.34, "HSE06": 0.35}, {"member": "cell 6, Ga 34 (5 O)", "r²SCAN": -0.3, "LAK": -0.3, "HSE06": -0.32}, {"member": "cell 7, Ga 24 (4 O)", "r²SCAN": -0.06, "LAK": -0.08, "HSE06": -0.06}, {"member": "cell 7, Ga 35 (5 O)", "r²SCAN": 0.13, "LAK": 0.15, "HSE06": 0.14}], "agreement": {"margin": 0.05, "all methods": {"on_each_member's_sign": {"agree": 11, "disagree": 0, "too_close_to_tell": 3}, "on_each_pair's_order": {"agree": 80, "disagree": 0, "too_close_to_tell": 11}}, "LAK against r²SCAN": {"on_each_member's_sign": {"agree": 11, "disagree": 0, "too_close_to_tell": 3}, "on_each_pair's_order": {"agree": 81, "disagree": 0, "too_close_to_tell": 10}, "mean_difference": -0.000714, "mean_absolute_difference_as_percent_of_the_mean_size": 7.6, "mean_absolute_difference_in_changes_between_members_as_percent_of_their_mean_size": 7.2}, "HSE06 against r²SCAN": {"on_each_member's_sign": {"agree": 11, "disagree": 0, "too_close_to_tell": 3}, "on_each_pair's_order": {"agree": 81, "disagree": 0, "too_close_to_tell": 10}, "mean_difference": -0.000714, "mean_absolute_difference_as_percent_of_the_mean_size": 4.9, "mean_absolute_difference_in_changes_between_members_as_percent_of_their_mean_size": 5.2}}}, {"quantity": "the In 3d shift of an atom drawn at random, with the hole, in eV", "methods_and_checks": ["Plane-wave PAW DFT in VASP 6.6.1, with the potentials In_d, Ga_d_GW, Zn, O and H, at 450 eV, in a periodic amorphous cell of about 72 metal atoms, made self-consistent at the one k-point (¼, ¼, ¼). Each run begins with a rough one in PBEsol, which in a charged cell gives a BRMIX warning, as it starts from neutral atoms. Every run is a single point at a structure that r²SCAN relaxed in our DFT code, in a cell that a learned potential had quenched. r²SCAN and LAK are meta-GGAs, and HSE06 is a screened hybrid. A shift is a core electron's binding energy, as XPS sees it, less its element's mean in the perfect cell. An initial-state shift has no hole, and is that of the depth of r²SCAN's 1s level, for the metals too. A shift with the hole comes from the cost in total energy of taking an electron from one atom's O 1s, In 3d, Ga 2p or Zn 2p shell and out of the cell, while the valence electrons relax, without spin, and the atoms and the other core electrons are held. That cost less the 1s level's depth is set against its mean over eight O, or two atoms of that metal, drawn at random from the perfect cell, and the difference is added to the initial-state shift. So a cell's drawn atoms of one element have the same mean shift in every method, and the methods' agreement on the metals is partly by construction. The crystals were relaxed in r²SCAN in VASP, and then run likewise. In, Ga and Zn count as bonded to O within 2.65, 2.35 and 2.5 Å, and to H within 2.45, 2.2 and 2.25, and H to O within 1.3. An initial-state shift can have the wrong sign beside a defect: in our first 450 or so defects, r²SCAN's hole added 0.4 to 1.0 eV at a hydroxyl, and took 0.3 to 1.0 eV from a metal with trapped electrons, 0.2 ± 0.1 from a hydride's metal and 0.1 ± 0.2 from an O beside a vacancy. Beside a charged defect that was alone, with no free carriers, the shifts would be roughly 0.2 eV higher for each positive charge and lower for each negative one, which can be 100% of them, and that isn't added. The few drawn atoms leave the zero of the shifts with a hole unsure by about 0.04 eV, or 8% of a shift of 0.5 eV. In five defects' cells, a cutoff of 600 eV or four k-points moved r²SCAN's shifts by at most 0.01 eV, or 2% of their mean size. Between gases, such shifts were within about 5% of those of PySCF with all electrons, though each metal had only two or three gases. No larger cell was tried, and no second code has repeated a film. Against hydroxyls' measured O 1s shifts in eight crystalline hydroxides and oxyhydroxides, r²SCAN's were 14% (0.16 eV) off on average, mostly too small, which passes our bar of 25%. LAK's and HSE06's were 12% off. In amorphous InGaZnO₄, ZnGa₂O₄ and ZnAl₂O₄, seven separations of O 1s from a metal's line, less the same in that metal's own oxide, were 92% (0.23 eV) off in r²SCAN, which misses that bar, though the sources themselves scatter by 0.1 to 0.3 eV. The shifts of metal–metal bonds in GaSe and InSe had the right sign and were 33% too small, but are too few for a test. No shift at a vacancy or a hydride was checked."], "members": [{"member": "cell 1, In 16 (7 O)", "r²SCAN": -0.23, "LAK": -0.23, "HSE06": -0.25}, {"member": "cell 1, In 21 (6 O)", "r²SCAN": 0.08, "LAK": 0.08, "HSE06": 0.1}, {"member": "cell 2, In 14 (6 O)", "r²SCAN": 0.28, "LAK": 0.27, "HSE06": 0.28}, {"member": "cell 2, In 2 (5 O)", "r²SCAN": 0.31, "LAK": 0.31, "HSE06": 0.3}, {"member": "cell 3, In 17 (6 O)", "r²SCAN": -0.1, "LAK": -0.1, "HSE06": -0.09}, {"member": "cell 3, In 5 (6 O)", "r²SCAN": -0.06, "LAK": -0.06, "HSE06": -0.07}, {"member": "cell 4, In 14 (6 O)", "r²SCAN": -0.7, "LAK": -0.71, "HSE06": -0.74}, {"member": "cell 4, In 2 (5 O)", "r²SCAN": 0.12, "LAK": 0.12, "HSE06": 0.16}, {"member": "cell 5, In 18 (6 O)", "r²SCAN": -0.04, "LAK": -0.03, "HSE06": -0.03}, {"member": "cell 5, In 20 (6 O)", "r²SCAN": -0.27, "LAK": -0.28, "HSE06": -0.28}, {"member": "cell 6, In 11 (6 O)", "r²SCAN": 0.26, "LAK": 0.28, "HSE06": 0.26}, {"member": "cell 6, In 22 (5 O)", "r²SCAN": 0.24, "LAK": 0.23, "HSE06": 0.25}, {"member": "cell 7, In 11 (6 O)", "r²SCAN": -0.29, "LAK": -0.29, "HSE06": -0.29}, {"member": "cell 7, In 15 (5 O)", "r²SCAN": -0.33, "LAK": -0.34, "HSE06": -0.34}], "agreement": {"margin": 0.05, "all methods": {"on_each_member's_sign": {"agree": 13, "disagree": 0, "too_close_to_tell": 1}, "on_each_pair's_order": {"agree": 78, "disagree": 0, "too_close_to_tell": 13}}, "LAK against r²SCAN": {"on_each_member's_sign": {"agree": 13, "disagree": 0, "too_close_to_tell": 1}, "on_each_pair's_order": {"agree": 80, "disagree": 0, "too_close_to_tell": 11}, "mean_difference": -0.00143, "mean_absolute_difference_as_percent_of_the_mean_size": 2.4, "mean_absolute_difference_in_changes_between_members_as_percent_of_their_mean_size": 2.7}, "HSE06 against r²SCAN": {"on_each_member's_sign": {"agree": 13, "disagree": 0, "too_close_to_tell": 1}, "on_each_pair's_order": {"agree": 78, "disagree": 0, "too_close_to_tell": 13}, "mean_difference": -0.000714, "mean_absolute_difference_as_percent_of_the_mean_size": 5.7, "mean_absolute_difference_in_changes_between_members_as_percent_of_their_mean_size": 6.3}}}, {"quantity": "the O 1s shift of an atom drawn at random, with the hole, in eV", "methods_and_checks": ["Plane-wave PAW DFT in VASP 6.6.1, with the potentials In_d, Ga_d_GW, Zn, O and H, at 450 eV, in a periodic amorphous cell of about 72 metal atoms, made self-consistent at the one k-point (¼, ¼, ¼). Each run begins with a rough one in PBEsol, which in a charged cell gives a BRMIX warning, as it starts from neutral atoms. Every run is a single point at a structure that r²SCAN relaxed in our DFT code, in a cell that a learned potential had quenched. r²SCAN and LAK are meta-GGAs, and HSE06 is a screened hybrid. A shift is a core electron's binding energy, as XPS sees it, less its element's mean in the perfect cell. An initial-state shift has no hole, and is that of the depth of r²SCAN's 1s level, for the metals too. A shift with the hole comes from the cost in total energy of taking an electron from one atom's O 1s, In 3d, Ga 2p or Zn 2p shell and out of the cell, while the valence electrons relax, without spin, and the atoms and the other core electrons are held. That cost less the 1s level's depth is set against its mean over eight O, or two atoms of that metal, drawn at random from the perfect cell, and the difference is added to the initial-state shift. So a cell's drawn atoms of one element have the same mean shift in every method, and the methods' agreement on the metals is partly by construction. The crystals were relaxed in r²SCAN in VASP, and then run likewise. In, Ga and Zn count as bonded to O within 2.65, 2.35 and 2.5 Å, and to H within 2.45, 2.2 and 2.25, and H to O within 1.3. An initial-state shift can have the wrong sign beside a defect: in our first 450 or so defects, r²SCAN's hole added 0.4 to 1.0 eV at a hydroxyl, and took 0.3 to 1.0 eV from a metal with trapped electrons, 0.2 ± 0.1 from a hydride's metal and 0.1 ± 0.2 from an O beside a vacancy. Beside a charged defect that was alone, with no free carriers, the shifts would be roughly 0.2 eV higher for each positive charge and lower for each negative one, which can be 100% of them, and that isn't added. The few drawn atoms leave the zero of the shifts with a hole unsure by about 0.04 eV, or 8% of a shift of 0.5 eV. In five defects' cells, a cutoff of 600 eV or four k-points moved r²SCAN's shifts by at most 0.01 eV, or 2% of their mean size. Between gases, such shifts were within about 5% of those of PySCF with all electrons, though each metal had only two or three gases. No larger cell was tried, and no second code has repeated a film. Against hydroxyls' measured O 1s shifts in eight crystalline hydroxides and oxyhydroxides, r²SCAN's were 14% (0.16 eV) off on average, mostly too small, which passes our bar of 25%. LAK's and HSE06's were 12% off. In amorphous InGaZnO₄, ZnGa₂O₄ and ZnAl₂O₄, seven separations of O 1s from a metal's line, less the same in that metal's own oxide, were 92% (0.23 eV) off in r²SCAN, which misses that bar, though the sources themselves scatter by 0.1 to 0.3 eV. The shifts of metal–metal bonds in GaSe and InSe had the right sign and were 33% too small, but are too few for a test. No shift at a vacancy or a hydride was checked."], "members": [{"member": "cell 1, O 131 (InGa3)", "r²SCAN": 0.46, "LAK": 0.49, "HSE06": 0.5}, {"member": "cell 1, O 137 (Ga2Zn)", "r²SCAN": 0.53, "LAK": 0.54, "HSE06": 0.55}, {"member": "cell 1, O 141 (InGaZn2)", "r²SCAN": 0.09, "LAK": 0.09, "HSE06": 0.08}, {"member": "cell 1, O 148 (In3Zn)", "r²SCAN": 0.18, "LAK": 0.19, "HSE06": 0.21}, {"member": "cell 1, O 151 (GaZn2)", "r²SCAN": 0.16, "LAK": 0.17, "HSE06": 0.16}, {"member": "cell 1, O 159 (In3Zn)", "r²SCAN": -0.14, "LAK": -0.13, "HSE06": -0.13}, {"member": "cell 1, O 86 (In3Zn)", "r²SCAN": -0.3, "LAK": -0.3, "HSE06": -0.3}, {"member": "cell 1, O 99 (InZn3)", "r²SCAN": -1.12, "LAK": -1.17, "HSE06": -1.18}, {"member": "cell 2, O 100 (InGaZn2)", "r²SCAN": -0.55, "LAK": -0.59, "HSE06": -0.58}, {"member": "cell 2, O 110 (GaZn2)", "r²SCAN": -0.11, "LAK": -0.1, "HSE06": -0.15}, {"member": "cell 2, O 144 (In2Zn2)", "r²SCAN": -0.18, "LAK": -0.19, "HSE06": -0.19}, {"member": "cell 2, O 147 (InGaZn2)", "r²SCAN": 0.74, "LAK": 0.76, "HSE06": 0.77}, {"member": "cell 2, O 73 (In2Zn2)", "r²SCAN": 0.34, "LAK": 0.36, "HSE06": 0.36}, {"member": "cell 2, O 87 (Ga2Zn2)", "r²SCAN": 0.47, "LAK": 0.47, "HSE06": 0.49}, {"member": "cell 2, O 93 (In3Zn)", "r²SCAN": -0.01, "LAK": 0.0, "HSE06": 0.01}, {"member": "cell 2, O 94 (InZn3)", "r²SCAN": 0.03, "LAK": 0.02, "HSE06": 0.03}, {"member": "cell 3, O 113 (InGaZn2)", "r²SCAN": 0.17, "LAK": 0.18, "HSE06": 0.16}, {"member": "cell 3, O 123 (In2GaZn)", "r²SCAN": 0.08, "LAK": 0.07, "HSE06": 0.07}, {"member": "cell 3, O 133 (In2Zn2)", "r²SCAN": 0.2, "LAK": 0.21, "HSE06": 0.21}, {"member": "cell 3, O 143 (In2GaZn)", "r²SCAN": 0.26, "LAK": 0.26, "HSE06": 0.25}, {"member": "cell 3, O 85 (InGaZn)", "r²SCAN": 0.0, "LAK": 0.0, "HSE06": -0.01}, {"member": "cell 3, O 87 (In3Zn)", "r²SCAN": -0.04, "LAK": -0.06, "HSE06": -0.04}, {"member": "cell 3, O 95 (InGaZn2)", "r²SCAN": 0.61, "LAK": 0.6, "HSE06": 0.62}, {"member": "cell 3, O 99 (GaZn3)", "r²SCAN": 0.68, "LAK": 0.69, "HSE06": 0.68}, {"member": "cell 4, O 100 (Zn4)", "r²SCAN": 0.17, "LAK": 0.14, "HSE06": 0.15}, {"member": "cell 4, O 105 (In2Zn2)", "r²SCAN": -0.47, "LAK": -0.48, "HSE06": -0.48}, {"member": "cell 4, O 119 (InGaZn)", "r²SCAN": 0.04, "LAK": 0.04, "HSE06": 0.06}, {"member": "cell 4, O 127 (In2Zn2)", "r²SCAN": -0.34, "LAK": -0.34, "HSE06": -0.36}, {"member": "cell 4, O 146 (In2Zn2)", "r²SCAN": 0.0, "LAK": -0.02, "HSE06": -0.01}, {"member": "cell 4, O 78 (In3)", "r²SCAN": -0.47, "LAK": -0.47, "HSE06": -0.47}, {"member": "cell 4, O 87 (In4)", "r²SCAN": -0.08, "LAK": -0.04, "HSE06": -0.05}, {"member": "cell 4, O 94 (InGaZn3)", "r²SCAN": 0.47, "LAK": 0.49, "HSE06": 0.48}, {"member": "cell 5, O 121 (GaZn3)", "r²SCAN": 0.29, "LAK": 0.28, "HSE06": 0.31}, {"member": "cell 5, O 125 (InZn2)", "r²SCAN": -0.57, "LAK": -0.57, "HSE06": -0.6}, {"member": "cell 5, O 134 (GaZn3)", "r²SCAN": 0.17, "LAK": 0.16, "HSE06": 0.17}, {"member": "cell 5, O 143 (InGaZn)", "r²SCAN": -0.19, "LAK": -0.18, "HSE06": -0.19}, {"member": "cell 5, O 147 (InGaZn2)", "r²SCAN": -0.13, "LAK": -0.12, "HSE06": -0.13}, {"member": "cell 5, O 75 (InZn3)", "r²SCAN": -0.26, "LAK": -0.28, "HSE06": -0.28}, {"member": "cell 5, O 95 (In2GaZn)", "r²SCAN": 0.31, "LAK": 0.32, "HSE06": 0.33}, {"member": "cell 5, O 97 (InGaZn2)", "r²SCAN": 0.26, "LAK": 0.26, "HSE06": 0.28}, {"member": "cell 6, O 104 (InGaZn2)", "r²SCAN": -0.63, "LAK": -0.65, "HSE06": -0.66}, {"member": "cell 6, O 110 (In2Zn2)", "r²SCAN": -0.29, "LAK": -0.31, "HSE06": -0.28}, {"member": "cell 6, O 113 (InGaZn)", "r²SCAN": 0.38, "LAK": 0.41, "HSE06": 0.38}, {"member": "cell 6, O 119 (In3Zn)", "r²SCAN": -0.57, "LAK": -0.59, "HSE06": -0.57}, {"member": "cell 6, O 131 (InGaZn2)", "r²SCAN": 0.39, "LAK": 0.41, "HSE06": 0.39}, {"member": "cell 6, O 160 (InGaZn2)", "r²SCAN": 0.57, "LAK": 0.57, "HSE06": 0.59}, {"member": "cell 6, O 86 (In2GaZn)", "r²SCAN": -0.48, "LAK": -0.49, "HSE06": -0.49}, {"member": "cell 6, O 95 (In2Ga)", "r²SCAN": 0.12, "LAK": 0.15, "HSE06": 0.14}, {"member": "cell 7, O 102 (InZn3)", "r²SCAN": 0.23, "LAK": 0.2, "HSE06": 0.22}, {"member": "cell 7, O 117 (InGaZn2)", "r²SCAN": 0.82, "LAK": 0.83, "HSE06": 0.86}, {"member": "cell 7, O 153 (Ga2Zn2)", "r²SCAN": -0.44, "LAK": -0.46, "HSE06": -0.46}, {"member": "cell 7, O 156 (In2GaZn)", "r²SCAN": 0.29, "LAK": 0.31, "HSE06": 0.32}, {"member": "cell 7, O 77 (InZn2)", "r²SCAN": -0.64, "LAK": -0.65, "HSE06": -0.69}, {"member": "cell 7, O 78 (In2Zn2)", "r²SCAN": 0.17, "LAK": 0.19, "HSE06": 0.19}, {"member": "cell 7, O 80 (GaZn2)", "r²SCAN": -0.22, "LAK": -0.23, "HSE06": -0.25}, {"member": "cell 7, O 92 (In4Zn)", "r²SCAN": -0.11, "LAK": -0.09, "HSE06": -0.09}], "agreement": {"margin": 0.05, "all methods": {"on_each_member's_sign": {"agree": 49, "disagree": 0, "too_close_to_tell": 7}, "on_each_pair's_order": {"agree": 1415, "disagree": 0, "too_close_to_tell": 125}}, "LAK against r²SCAN": {"on_each_member's_sign": {"agree": 49, "disagree": 0, "too_close_to_tell": 7}, "on_each_pair's_order": {"agree": 1422, "disagree": 0, "too_close_to_tell": 118}, "mean_difference": 0.000179, "mean_absolute_difference_as_percent_of_the_mean_size": 4.4, "mean_absolute_difference_in_changes_between_members_as_percent_of_their_mean_size": 4.5}, "HSE06 against r²SCAN": {"on_each_member's_sign": {"agree": 49, "disagree": 0, "too_close_to_tell": 7}, "on_each_pair's_order": {"agree": 1424, "disagree": 0, "too_close_to_tell": 116}, "mean_difference": 0.000714, "mean_absolute_difference_as_percent_of_the_mean_size": 5.2, "mean_absolute_difference_in_changes_between_members_as_percent_of_their_mean_size": 5.3}}}, {"quantity": "the Zn 2p shift of an atom drawn at random, with the hole, in eV", "methods_and_checks": ["Plane-wave PAW DFT in VASP 6.6.1, with the potentials In_d, Ga_d_GW, Zn, O and H, at 450 eV, in a periodic amorphous cell of about 72 metal atoms, made self-consistent at the one k-point (¼, ¼, ¼). Each run begins with a rough one in PBEsol, which in a charged cell gives a BRMIX warning, as it starts from neutral atoms. Every run is a single point at a structure that r²SCAN relaxed in our DFT code, in a cell that a learned potential had quenched. r²SCAN and LAK are meta-GGAs, and HSE06 is a screened hybrid. A shift is a core electron's binding energy, as XPS sees it, less its element's mean in the perfect cell. An initial-state shift has no hole, and is that of the depth of r²SCAN's 1s level, for the metals too. A shift with the hole comes from the cost in total energy of taking an electron from one atom's O 1s, In 3d, Ga 2p or Zn 2p shell and out of the cell, while the valence electrons relax, without spin, and the atoms and the other core electrons are held. That cost less the 1s level's depth is set against its mean over eight O, or two atoms of that metal, drawn at random from the perfect cell, and the difference is added to the initial-state shift. So a cell's drawn atoms of one element have the same mean shift in every method, and the methods' agreement on the metals is partly by construction. The crystals were relaxed in r²SCAN in VASP, and then run likewise. In, Ga and Zn count as bonded to O within 2.65, 2.35 and 2.5 Å, and to H within 2.45, 2.2 and 2.25, and H to O within 1.3. An initial-state shift can have the wrong sign beside a defect: in our first 450 or so defects, r²SCAN's hole added 0.4 to 1.0 eV at a hydroxyl, and took 0.3 to 1.0 eV from a metal with trapped electrons, 0.2 ± 0.1 from a hydride's metal and 0.1 ± 0.2 from an O beside a vacancy. Beside a charged defect that was alone, with no free carriers, the shifts would be roughly 0.2 eV higher for each positive charge and lower for each negative one, which can be 100% of them, and that isn't added. The few drawn atoms leave the zero of the shifts with a hole unsure by about 0.04 eV, or 8% of a shift of 0.5 eV. In five defects' cells, a cutoff of 600 eV or four k-points moved r²SCAN's shifts by at most 0.01 eV, or 2% of their mean size. Between gases, such shifts were within about 5% of those of PySCF with all electrons, though each metal had only two or three gases. No larger cell was tried, and no second code has repeated a film. Against hydroxyls' measured O 1s shifts in eight crystalline hydroxides and oxyhydroxides, r²SCAN's were 14% (0.16 eV) off on average, mostly too small, which passes our bar of 25%. LAK's and HSE06's were 12% off. In amorphous InGaZnO₄, ZnGa₂O₄ and ZnAl₂O₄, seven separations of O 1s from a metal's line, less the same in that metal's own oxide, were 92% (0.23 eV) off in r²SCAN, which misses that bar, though the sources themselves scatter by 0.1 to 0.3 eV. The shifts of metal–metal bonds in GaSe and InSe had the right sign and were 33% too small, but are too few for a test. No shift at a vacancy or a hydride was checked."], "members": [{"member": "cell 1, Zn 48 (4 O)", "r²SCAN": -0.04, "LAK": -0.04, "HSE06": -0.05}, {"member": "cell 1, Zn 66 (4 O)", "r²SCAN": 0.12, "LAK": 0.12, "HSE06": 0.13}, {"member": "cell 2, Zn 62 (4 O)", "r²SCAN": 0.87, "LAK": 0.9, "HSE06": 0.9}, {"member": "cell 2, Zn 65 (4 O)", "r²SCAN": 0.06, "LAK": 0.03, "HSE06": 0.03}, {"member": "cell 3, Zn 50 (4 O)", "r²SCAN": 0.38, "LAK": 0.37, "HSE06": 0.4}, {"member": "cell 3, Zn 69 (4 O)", "r²SCAN": -0.03, "LAK": -0.03, "HSE06": -0.06}, {"member": "cell 4, Zn 42 (5 O)", "r²SCAN": -0.3, "LAK": -0.29, "HSE06": -0.32}, {"member": "cell 4, Zn 68 (5 O)", "r²SCAN": 0.02, "LAK": 0.01, "HSE06": 0.04}, {"member": "cell 5, Zn 62 (4 O)", "r²SCAN": -0.2, "LAK": -0.22, "HSE06": -0.22}, {"member": "cell 5, Zn 71 (4 O)", "r²SCAN": 0.32, "LAK": 0.33, "HSE06": 0.34}, {"member": "cell 6, Zn 46 (4 O)", "r²SCAN": 0.31, "LAK": 0.29, "HSE06": 0.33}, {"member": "cell 6, Zn 67 (5 O)", "r²SCAN": -0.03, "LAK": -0.01, "HSE06": -0.06}, {"member": "cell 7, Zn 38 (4 O)", "r²SCAN": 0.03, "LAK": 0.06, "HSE06": 0.03}, {"member": "cell 7, Zn 62 (4 O)", "r²SCAN": -0.01, "LAK": -0.04, "HSE06": -0.01}], "agreement": {"margin": 0.05, "all methods": {"on_each_member's_sign": {"agree": 7, "disagree": 0, "too_close_to_tell": 7}, "on_each_pair's_order": {"agree": 73, "disagree": 0, "too_close_to_tell": 18}}, "LAK against r²SCAN": {"on_each_member's_sign": {"agree": 7, "disagree": 0, "too_close_to_tell": 7}, "on_each_pair's_order": {"agree": 74, "disagree": 0, "too_close_to_tell": 17}, "mean_difference": -0.00143, "mean_absolute_difference_as_percent_of_the_mean_size": 8.1, "mean_absolute_difference_in_changes_between_members_as_percent_of_their_mean_size": 7.6}, "HSE06 against r²SCAN": {"on_each_member's_sign": {"agree": 7, "disagree": 0, "too_close_to_tell": 7}, "on_each_pair's_order": {"agree": 76, "disagree": 0, "too_close_to_tell": 15}, "mean_difference": -0.00143, "mean_absolute_difference_as_percent_of_the_mean_size": 9.6, "mean_absolute_difference_in_changes_between_members_as_percent_of_their_mean_size": 8.2}}}]}